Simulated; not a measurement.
{"formula": "Na3Tl2CaO6", "space_group": "C2/m", "property": "relaxed structure and formation energy", "method": {"name": "r²SCAN", "program": "our DFT code", "known_error": "On oxides and halides in our tests, it missed measured formation enthalpies by 0.07 eV per atom and volumes by 1% on average. Its competing phases and elements may have used any of our builds. Put on one zero, their energies agreed within 0.13 meV per atom in nine of ten, but about one magnetic run in fifty ended in another state."}, "notes": ["A learned potential took the relaxation's first steps, and DFT finished it. No distortion of lower symmetry was looked for, except any that an order of spins or orbitals brings, so the crystal may be unstable against one.", "The values with spin–orbit coupling rest on a further run, with no atom moved and the spins started along c. All the others leave it out. In our tests on six compounds, our DFT code and VASP differed by 0.01 eV per atom on average in the coupling's effect on the formation energy.", "The hull is built from a list of measured and predicted phases of these elements, in the same method. Most of those were relaxed by a learned potential and then loosely by DFT, which in a few left the potential's cell as it was.", "Without spin–orbit coupling, which lowers free atoms of Tl, Pb, Bi and Po, the cohesive energy is too high.", "The states at the Fermi level are averaged over about 0.1 eV.", "A label such as Na1 counts that element's sites, in the structure's order.", "The formation energy is relative to bcc Na, hcp Tl, fcc Ca and O₂ molecules.", "Our list of phases has no other structure of this formula, so none was compared.", "Without a U, r²SCAN can turn an insulating oxide or halide with moments into a metal.", "r²SCAN can give a metal moments that are too large, or that the real one lacks, and can choose the wrong order."], "caution": "Some of these results are doubtful; see the notes after them.", "values": {"formation_energy_eV_per_atom": -1.49, "energy_above_hull_meV_per_atom": 54, "cohesive_energy_eV_per_atom": 3.7, "band_gap_eV": 0.0, "states_at_fermi_level_per_eV_per_atom": 0.39, "unenhanced_sommerfeld_coefficient_mJ_per_K2_per_mol_of_atoms": 0.93, "density_g_per_cm3": 6.31, "volume_Å3_per_atom": 13.47, "magnetic_order": "ferromagnetic", "kind_of_order_is_decided_in_this_method": false, "net_moment_μB_per_formula_unit": 1.0, "formation_energy_with_spin_orbit_eV_per_atom": -1.477, "band_gap_with_spin_orbit_eV": 0.0, "states_at_fermi_level_with_spin_orbit_per_eV_per_atom": 0.38, "dimensions_of_bonding": 3, "is_polar": false, "nearest_neighbours_Å": {"Tl–O": 2.24, "Ca–O": 2.35, "Na–O": 2.39}, "neighbours": {"Na1": "6 O (2 at 2.39 and 4 at 2.49 Å) [NaO₆ octahedron, angles 84 to 96°]", "Na2": "6 O (2 at 2.41, 2 at 2.48 and 2 at 2.49 Å) [NaO₆ octahedron, angles 84 to 95°]", "Tl": "6 O (2 at 2.24, 2 at 2.29 and 2 at 2.30 Å) [TlO₆ octahedron, angles 85 to 93°]", "Ca": "6 O (2 at 2.35 and 4 at 2.37 Å) [CaO₆ octahedron, angles 85 to 95°]", "O1": "2 Tl at 2.29 Å, 1 Ca at 2.35 Å and 3 Na (1 at 2.39 and 2 at 2.48 Å)", "O2": "2 Tl at 2.24 and 2.30 Å, 1 Ca at 2.37 Å and 3 Na (1 at 2.41 and 2 at 2.49 Å)"}, "shortest_distances_of_other_pairs_Å": {"Na–Na": 3.33, "Tl–Ca": 3.34, "Tl–Tl": 3.34, "Na–Tl": 3.37, "Na–Ca": 3.38}, "lowest_mixture_of_other_formulas": [{"formula": "NaTlO2", "space_group": "R-3m", "share_of_atoms": 0.667, "formation_energy_eV_per_atom": -1.212, "structure_is_from": "the Materials Project"}, {"formula": "CaO", "space_group": "Fm-3m", "share_of_atoms": 0.167, "formation_energy_eV_per_atom": -3.219, "structure_is_from": "the Materials Project"}, {"formula": "Na2O2", "space_group": "P-62m", "share_of_atoms": 0.167, "formation_energy_eV_per_atom": -1.196, "structure_is_from": "the Materials Project"}], "energy_above_that_mixture_meV_per_atom": 54}, "structure": {"cell": {"a": 5.778, "b": 10.106, "c": 5.852, "beta": 108.96}, "sites": [["Na", "2a", 0, 0, 0], ["Na", "4g", 0, 0.3323, 0], ["Tl", "4h", 0, 0.1653, 0.5], ["Ca", "2d", 0, 0.5, 0.5], ["O", "4i", 0.2332, 0, 0.7301], ["O", "8j", 0.2507, 0.3279, 0.7245]], "relaxed_in": "r²SCAN", "before_relaxation": {"source": "a calculated one from the Alexandria database", "space_group": "C2/m", "cell": {"a": 5.882, "b": 10.212, "c": 5.954, "beta": 109.18}, "sites": [["Na", "2a", 0, 0, 0], ["Na", "4g", 0, 0.3308, 0], ["Tl", "4h", 0, 0.1663, 0.5], ["Ca", "2d", 0, 0.5, 0.5], ["O", "4i", 0.2327, 0, 0.7285], ["O", "8j", 0.2477, 0.3284, 0.725]]}}, "notes_on_the_results": {"notes": ["Through its 6 O, each Na shares edges with 6 Na, 4 Tl and 2 Ca, and corners with 4 Tl and 2 Ca. Through its 6 O, Tl shares edges with 6 Na, 3 Tl and 3 Ca, and corners with 6 Na. Through its 6 O, Ca shares edges with 6 Na and 6 Tl, and corners with 6 Na.", "The magnetic order is undecided, since the lowest states are too close to rank with confidence.", "Its Fermi level lies about 0.3 eV below a gap of about 1.5 eV, with 1 hole between them for every 12 atoms."]}, "run_times": {"relaxation_and_ground_state": ["The learned potential PET-MAD, first guess at the structure, which DFT may not use (12 atoms): 17 s on 4 vCPUs (AMD EPYC).", "Our DFT code, r²SCAN single point, 7 runs (12 atoms): from 7 s (120 k-points, spin-polarised, light settings) to 50 s (5×5×5 k-mesh, spin-polarised, light settings) on 4 vCPUs, summing to 2.2 min.", "Our DFT code, r²SCAN single point, 17 runs (spin-polarised): from 7 s (24 atoms, 60 k-points, light settings) to 45 s (24 atoms, 324 k-points) on 16 vCPUs (Intel Xeon), summing to 4.1 min.", "Our DFT code, r²SCAN relaxation (12 atoms, 294 k-points, spin-polarised, 8 steps): 34 s on 16 vCPUs (Intel Xeon).", "Our DFT code, r²SCAN single point with band energies, 2 runs (12 atoms, 648 k-points, spin-polarised): 25 s (bands at 16 k-points) and 46 s (bands at 428 k-points) on 16 vCPUs (Intel Xeon).", "Our DFT code, r²SCAN single point with density of states (12 atoms, 5×5×5 k-mesh, 10×10×10 k-mesh for the density of states, spin-polarised): 20 s on 16 vCPUs (Intel Xeon).", "Our DFT code, r²SCAN+SOC single point with density of states (12 atoms, 5×5×5 k-mesh, 10×10×10 k-mesh for the density of states): 1.8 min on 16 vCPUs (Intel Xeon).", "Together these used 2.3 vCPU-hours."]}}